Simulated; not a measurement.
{"formula": "Pb3Bi2F12", "space_group": "P1", "property": "relaxed structure and formation energy", "method": {"name": "r²SCAN", "program": "dft", "known_error": "On oxides and halides in our tests, it missed measured formation enthalpies by 0.07 eV per atom and volumes by 1% on average. Its competing phases and elements may have used any of our builds. Put on one zero, their energies agreed within 0.13 meV per atom in nine of ten, but about one magnetic run in fifty ended in another state."}, "notes": ["The values with spin–orbit coupling rest on a further run, with no atom moved. All the others leave it out. In our tests on four compounds of Pb, formation energies lay 0.12 eV per atom below measured enthalpies on average without the coupling, and 0.03 below with it.", "The hull is built from a list of measured and predicted phases of these elements, in the same method. Most of those were relaxed by a learned potential and then loosely by DFT, which in a few left the potential's cell as it was.", "Without spin–orbit coupling, which lowers free atoms of Tl, Pb, Bi and Po, the cohesive energy is too high.", "A label such as Pb1 counts that element's sites, in the structure's order.", "The formation energy is relative to fcc Pb, rhombohedral Bi and F₂ molecules.", "Our list of phases has no other structure of this formula, so none was compared.", "The relaxed crystal is itself among the listed phases, one from the Materials Project.", "Without spin–orbit coupling, the gap in r²SCAN of a compound of Pb, Bi or Po can be far wider than the real one, as it is in PbTe and Bi₂Te₃.", "With spin–orbit coupling a gap in r²SCAN is usually too narrow, so it needn't be nearer the real one than the gap without."], "values": {"formation_energy_eV_per_atom": -2.55, "energy_above_hull_meV_per_atom": 56, "cohesive_energy_eV_per_atom": 3.94, "band_gap_eV": 5.07, "gap_is_direct": false, "least_direct_gap_eV": 5.13, "density_g_per_cm3": 7.91, "volume_Å3_per_atom": 15.64, "magnetic_order": "none", "formation_energy_with_spin_orbit_eV_per_atom": -2.413, "band_gap_with_spin_orbit_eV": 4.11, "least_direct_gap_with_spin_orbit_eV": 4.19, "dimensions_of_bonding": 3, "is_polar": true, "nearest_neighbours_Å": {"Bi–F": 2.12, "Pb–F": 2.44}, "neighbours": {"Pb1 and Pb2": "8 F at 2.44 to 2.72 Å [PbF₈ cube; more F from 3.06 Å]", "Pb3": "8 F at 2.47 to 2.61 Å [PbF₈ cube]", "Bi1": "9 F (6 at 2.17 to 2.56 and 3 at 2.90 to 2.97 Å) [1 more F at 3.24 Å]", "Bi2": "7 F (6 at 2.12 to 2.51 and 1 at 2.83 Å) [2 more F at 3.03 to 3.11 Å]", "F1": "2 Bi at 2.20 and 2.35 Å (139° apart) and 1 Pb at 2.68 Å", "F2, F6, F7 and F11": "4 Pb at 2.47 to 2.72 Å", "F3 and F8": "3 Bi (2 at 2.21 to 2.35 and 1 at 2.83 to 2.94 Å, the nearest two 141 to 144° apart)", "F4 and F9": "1 Bi at 2.39 to 2.56 Å and 3 Pb at 2.44 to 2.69 Å", "F5": "1 Bi at 2.12 Å", "F10": "2 Bi at 2.17 and 2.51 Å (120° apart)", "F12": "3 Bi (1 at 2.22, 1 at 2.90 and 1 at 2.97 Å) and 1 Pb at 2.44 Å"}, "shortest_distances_of_other_pairs_Å": {"Pb–Bi": 3.92}, "lowest_mixture_of_other_formulas": [{"formula": "Pb4Bi3F17", "space_group": "P1", "share_of_atoms": 0.941, "formation_energy_eV_per_atom": -2.608, "structure_is_by_analogy": true}, {"formula": "PbF2", "space_group": "Fm-3m", "share_of_atoms": 0.059, "formation_energy_eV_per_atom": -2.557, "structure_is_from": "the Materials Project"}], "energy_above_that_mixture_meV_per_atom": 56}, "structure": {"cell": {"a": 4.26, "b": 4.26, "c": 17.096, "alpha": 85.17, "beta": 84.06, "gamma": 59.58}, "sites": [["Pb", "1a", 0, 0, 0], ["Pb", "1a", 0.2195, 0.2595, 0.3972], ["Pb", "1a", 0.601, 0.6345, 0.1991], ["Bi", "1a", 0.4908, 0.3308, 0.7943], ["Bi", "1a", 0.9158, 0.8553, 0.5843], ["F", "1a", 0.0911, 0.2574, 0.5543], ["F", "1a", 0.2551, 0.2907, 0.2494], ["F", "1a", 0.3388, 0.4635, 0.6624], ["F", "1a", 0.3573, 0.3451, 0.9437], ["F", "1a", 0.4215, 0.613, 0.5165], ["F", "1a", 0.5378, 0.6151, 0.3443], ["F", "1a", 0.6587, 0.6602, 0.0455], ["F", "1a", 0.6941, 0.7222, 0.7876], ["F", "1a", 0.8281, 0.9359, 0.4468], ["F", "1a", 0.9553, 0.1061, 0.7083], ["F", "1a", 0.9521, 0.9736, 0.1521], ["F", "1a", 1.0023, 1.0461, 0.8566]], "relaxed_in": "r²SCAN", "before_relaxation": {"source": "a calculated one from the Materials Project", "space_group": "P1", "cell": {"a": 4.324, "b": 4.335, "c": 17.256, "alpha": 84.65, "beta": 83.78, "gamma": 60.31}, "sites": [["Pb", "1a", 0, 0, 0], ["Pb", "1a", 0.2207, 0.1996, 0.3988], ["Pb", "1a", 0.6135, 0.6277, 0.2], ["Bi", "1a", 0.4944, 0.2559, 0.7953], ["Bi", "1a", 0.9229, 0.8174, 0.586], ["F", "1a", 0.0676, 0.2489, 0.553], ["F", "1a", 0.2654, 0.2806, 0.2473], ["F", "1a", 0.3453, 0.4044, 0.661], ["F", "1a", 0.3482, 0.294, 0.9382], ["F", "1a", 0.4102, 0.6224, 0.5157], ["F", "1a", 0.5333, 0.6103, 0.342], ["F", "1a", 0.6502, 0.6309, 0.0411], ["F", "1a", 0.6906, 0.6532, 0.7903], ["F", "1a", 0.8184, 0.9259, 0.4462], ["F", "1a", 0.9594, 0.0352, 0.7075], ["F", "1a", 0.969, 0.97, 0.1503], ["F", "1a", 0.9983, 0.986, 0.8568]]}}, "notes_on_the_results": {"notes": ["DFT reaches this structure both by itself and after a learned potential has taken the relaxation's first steps. No distortion of lower symmetry was looked for, except any that an order of spins or orbitals brings, so the crystal may be unstable against one.", "Through its 8 F, Pb1 shares edges with 9 Pb and 3 Bi. Through its 8 F, Pb2 shares edges with 9 Pb and 2 Bi, and a corner with 1 Bi. Through its 8 F, Pb3 shares edges with 12 Pb. Through its 9 F, Bi1 shares edges with 3 Pb and 7 Bi, and a corner with 1 Bi. Through its 7 F, Bi2 shares edges with 2 Pb and 1 Bi, and corners with 1 Pb and 5 Bi.", "No moments survive from a start with parallel spins.", "The band gap is indirect, from a point near k = (0.66, 0.32, −0.11) to the zone-boundary point k = (0, 0.5, 0.5). The least direct gap lies at a point near k = (0, 0.46, −0.41). Here k is in the reciprocal axes of the conventional cell."]}, "run_times": {"relaxation_and_ground_state": ["The learned potential PET-MAD, first guess at the structure, which DFT may not use (17 atoms): 24 s on 4 vCPUs (Intel Xeon).", "r²SCAN single point, 3 runs (17 atoms): from 30 s (30 k-points) to 87 s (48 k-points, spin-polarised) on 4 vCPUs (Intel Xeon), summing to 3.4 min.", "r²SCAN relaxation (17 atoms, 48 k-points, 11 steps): 5 s on one H100 GPU.", "r²SCAN relaxation, 2 runs (17 atoms, 30 k-points): 24 s (6 steps) and 35 s (8 steps) on 4 vCPUs (Intel Xeon).", "r²SCAN relaxation (17 atoms, 180 k-points, 2 steps): 33 s on 16 vCPUs (Intel Xeon).", "r²SCAN single point with band energies (17 atoms, 48 k-points, bands at 120 k-points): 19 s on 16 vCPUs (AMD EPYC).", "r²SCAN single point with band energies, 2 runs (17 atoms, 48 k-points): 21 s (bands at 45 k-points) and 1.9 min (bands at 60 k-points) on 4 vCPUs.", "r²SCAN+SOC single point with band energies, 2 runs (17 atoms, 30 k-points): 15 s (bands at 15 k-points) and 25 s (with a search for the band edges over many further k-points) on 16 vCPUs (AMD EPYC).", "Together these used 53 vCPU-minutes and 5 s of an H100."]}}